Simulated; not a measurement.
{"formula": "NaLi5Br6", "space_group": "C2/m", "property": "band gap", "method": {"name": "HSE06, without phonons or spin–orbit coupling, but for the values that name the coupling", "program": "dft"}, "notes": ["The change that spin–orbit coupling makes to the gap is from HSE06 made self-consistent with it."], "values": {"band_gap_eV": 6.0, "gap_type": "direct", "valence_top_at": "Γ", "conduction_bottom_at": "Γ", "least_direct_gap_eV": 6.0, "band_gap_with_spin_orbit_eV": 5.81, "least_direct_gap_with_spin_orbit_eV": 5.81}, "structure": {"cell": {"a": 6.819, "b": 11.823, "c": 6.811, "beta": 109.44}, "sites": [["Na", "2a", 0, 0, 0], ["Li", "2d", 0, 0.5, 0.5], ["Li", "4g", 0, 0.3323, 0], ["Li", "4h", 0, 0.1674, 0.5], ["Br", "4i", 0.258, 0, 0.7396], ["Br", "8j", 0.2418, 0.3274, 0.7461]], "relaxed_in": "r²SCAN", "starting_structure": "a calculated one from the Alexandria database"}, "ground_state": {"method": "r²SCAN", "program": "dft", "energy_above_hull_meV_per_atom": 14, "band_gap_eV": 5.64, "magnetic_order": "none"}, "notes_on_the_results": {"on_the_method": {"known_error": "In our tests on ten ionic halides to which it gave 4 to 6 eV, HSE06 was 1.1 to 2.6 eV narrower than the measured band gap."}}, "run_times": {"this_property": ["HSE06 single point with band energies (12 atoms, 3×3×3 k-mesh, bands at 7 k-points): 14 s on 16 vCPUs (Intel Xeon).", "r²SCAN+SOC single point with band energies (12 atoms, 3×3×3 k-mesh, with a search for the band edges over many further k-points): 7 s on 16 vCPUs (Intel Xeon).", "HSE06+SOC single point (12 atoms, 3×3×3 k-mesh): 23 s on 16 vCPUs (AMD EPYC).", "Together these used 12 vCPU-minutes."]}}